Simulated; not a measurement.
{"formula": "Sc4PtSnO", "space_group": "Cmcm", "property": "electric field gradients and quadrupole couplings", "method": {"name": "r²SCAN", "program": "dft", "known_error": "In our tests on 74 crystals, 83 quadrupole couplings of various elements lay typically 10% from the measured ones, and within 25% four times in five, though small ones can be far off."}, "notes": ["The gradients are for atoms at rest. Vzz is the tensor's principal value of largest size. A coupling is the size of eQVzz/h, for the isotope's tabulated quadrupole moment Q (Stone, IAEA, INDC(NDS)-0833, 2021). A site's number counts its element's sites in the structure's order.", "Spin–orbit coupling is left out, which can move the gradients at and beside Pt and Sn. In our tests it moved some heavy elements' by next to nothing, and Bi's in Bi₂Se₃ by over half."], "caution": "Some of these results are doubtful; see the notes after them.", "structure": {"cell": {"a": 6.08, "b": 14.42, "c": 6.082}, "sites": [["Sc", "4c", 0, 0.0613, 0.25], ["Sc", "4c", 0, 0.4105, 0.25], ["Sc", "8d", 0.25, 0.25, 0], ["Pt", "4c", 0, 0.8792, 0.25], ["Sn", "4c", 0, 0.6086, 0.25], ["O", "4c", 0, 0.2565, 0.25]], "relaxed_in": "r²SCAN", "starting_structure": "a calculated one from the Alexandria database"}, "values": {"sites": {"Sc1": {"Vzz_1e21_V_per_m2": -1.65, "asymmetry": 0.83, "Vzz_axis": "along c", "isotope": "45Sc", "quadrupole_coupling_size_MHz": 8.79, "highest_NQR_line_MHz": 1.74}, "Sc2": {"Vzz_1e21_V_per_m2": 2.46, "asymmetry": 0.36, "Vzz_axis": "along c", "isotope": "45Sc", "quadrupole_coupling_size_MHz": 13.1, "highest_NQR_line_MHz": 2.76}, "Sc3": {"Vzz_1e21_V_per_m2": -2.55, "asymmetry": 0.97, "Vzz_axis": "towards a neighbouring O", "isotope": "45Sc", "quadrupole_coupling_size_MHz": 13.6, "highest_NQR_line_MHz": 2.62}, "Pt": {"Vzz_1e21_V_per_m2": null}, "Sn": {"Vzz_1e21_V_per_m2": -4.08, "asymmetry": 0.16}, "O": {"Vzz_1e21_V_per_m2": 1.86, "asymmetry": 0.24, "isotope": "17O", "quadrupole_coupling_size_MHz": 1.15, "highest_NQR_line_MHz": 0.342}}}, "ground_state": {"method": "r²SCAN", "program": "dft", "energy_above_hull_meV_per_atom": 107, "magnetic_order": "none"}, "notes_on_the_results": {"notes": ["In 10²¹ V/m², Vzz comes out as +41.7 (asymmetry 0.17) at Pt. That isn't given as a value, since it's what is left of large parts that cancel, on which our codes have disagreed.", "At Sn and O, a coarser mesh of k-points may change the gradient by up to a quarter, or by 0.04 × 10²¹ V/m² where it is small.", "Where the asymmetry is near 1, Vzz's sign and axis say little."]}, "run_times": {"this_property": ["r²SCAN single point with electric field gradients, 2 runs (14 atoms): 17 s (320 k-points) and 33 s (864 k-points) on 16 vCPUs (Intel Xeon)."]}}